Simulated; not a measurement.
{"formula": "ZrMoO5", "space_group": "C2/c", "property": "surface energy and band edges", "of": {"face": "(1 0 0)", "termination": "O, with O at 1.36 Å and ZrMoO at 1.46 Å beneath it as cut"}, "method": {"name": "r²SCAN on a slab, with HSE06 for the band edges that are marked so", "program": "dft", "known_error": "In our tests on ten faces, ionisation energies were on average 0.4 eV off in HSE06 and 0.8 in r²SCAN, and up to 1.1 and 1.7 too low (MgO), and seven faces' affinities 0.3 and 0.4 eV off on average, and up to 0.9 and 1.2; the surface energy is untested."}, "notes": ["The cut breaks 6.3 Zr–O (2.16 Å) bonds per nm², for the two new faces together.", "The slab is bare and stoichiometric. A learned potential (PET-OMat) chose its cut and starting positions, from which r²SCAN relaxed it, with its middle held. A reconstruction may have been missed.", "The remaining notes are on the crystal's structure and ground state.", "The gap in r²SCAN is typically 20 to 30% too narrow, by our tests."], "structure": {"cell": {"a": 8.261, "b": 8.178, "c": 7.812, "beta": 119.01}, "sites": [["Zr", "4a", 0, 0, 0], ["Mo", "4e", 0, 0.385, 0.25], ["O", "4e", 0, 0.9515, 0.25], ["O", "8f", -0.0128, 0.2568, 0.062], ["O", "8f", 0.2016, 0.5059, 0.3435]], "relaxed_in": "r²SCAN", "starting_structure": "a calculated one from the Alexandria database", "slab": {"atoms": 84, "thickness_A": 21.7, "surface_cell": {"a": 7.81, "b": 8.18, "gamma": 90.0}}}, "values": {"surface_energy_J_per_m2": 0.5, "ionisation_energy_eV": 7.2, "electron_affinity_eV": 4.71, "ionisation_energy_hse06_eV": 8.03, "electron_affinity_hse06_eV": 4.45, "gap_at_face_eV": 2.49, "tensile_surface_stress_averaged_over_directions_N_per_m": 1.5, "outer_atoms_move_out_from_slab_middle_A": {"O": -0.1}}, "ground_state": {"method": "r²SCAN", "program": "dft", "energy_above_hull_meV_per_atom": 88, "magnetic_order": "none"}, "run_times": {"this_property": ["The learned potential PET-OMat, first guess at the structure, which DFT may not use (14 atoms): 10 s on 4 vCPUs (Intel Xeon).", "The learned potential PET-OMat, screening and relaxations of candidate slabs, 3 runs (at most 128 atoms): from 98 s (1 face) to 15 min (14 faces) on 16 vCPUs (AMD EPYC), summing to 20 min.", "r²SCAN relaxation in a fixed cell, 2 runs (cell with vacuum): 48 s (28 atoms, 9 k-points, 5 steps) and 66 s (56 atoms, 6 k-points, 8 steps) on 4 vCPUs.", "r²SCAN single point, 4 runs: from 8 s (14 atoms, 63 k-points) to 87 s (28 atoms, 12 k-points, cell with vacuum) on 4 vCPUs, summing to 2.3 min.", "r²SCAN relaxation in a fixed cell, 4 runs (cell with vacuum): from 19 s (42 atoms, 9 k-points, 8 steps) to 90 s (84 atoms, 6 k-points, 11 steps) on 16 vCPUs, summing to 4.0 min.", "r²SCAN single point, 7 runs: from 9 s (28 atoms, 32 k-points) to 70 s (84 atoms, 8 k-points, cell with vacuum) on 16 vCPUs, summing to 3.5 min.", "r²SCAN single point with band energies, 3 runs (cell with vacuum): from 26 s (42 atoms, 12 k-points, bands at 29 k-points) to 99 s (84 atoms, 8 k-points, bands at 22 k-points) on 16 vCPUs, summing to 2.9 min.", "r²SCAN single point with band energies, 2 runs (14 atoms, bands at 1 k-point): 6 s (45 k-points) and 6 s (32 k-points) on 4 vCPUs (Intel Xeon).", "HSE06 single point with band energies (14 atoms, 45 k-points, bands at 3 k-points): 24 s on 16 vCPUs (AMD EPYC).", "HSE06 single point, 2 runs (56 atoms, cell with vacuum): 88 s (4 k-points) and 3.4 min (6 k-points) on 16 vCPUs (Intel Xeon).", "Together these used 9.7 vCPU-hours.", "These runs were for 3 cuts of its faces together."]}}